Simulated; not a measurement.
{"formula": "CaH2P4O12", "space_group": "P2_1/c", "property": "dielectric response", "method": {"name": "r²SCAN perturbation theory, at 0 K", "program": "dft"}, "notes": ["Any group that turns in the real crystal, and would add to the static permittivity, is held here in one orientation.", "The indices and the reflectance, at normal incidence, hold well below the gap and above the vibrations, and the polarisability is by Clausius and Mossotti's relation. A single permittivity is a mean over directions, and the single index and the reflectance follow from the mean electronic permittivity. The principal indices are listed lowest first, and the birefringence is their spread.", "Tensors have x along a and y in the plane of a and b, and a Born tensor is that of the atom at its site's listed position, with a row for each direction of the field. An element's sites are numbered in the structure's order.", "The listed frequencies are harmonic, at Γ and transverse, with each degenerate set given once. Stability away from Γ wasn't calculated.", "The remaining notes are on the crystal's structure and ground state.", "The gap in r²SCAN is typically 20 to 30% too narrow, by our tests."], "caution": "Some of these results are doubtful; see the notes after them.", "structure": {"cell": {"a": 5.71, "b": 9.687, "c": 8.859, "beta": 92.49}, "sites": [["Ca", "2a", 0, 0, 0], ["H", "4e", 0.1937, 0.0434, 0.331], ["P", "4e", 0.288, 0.7126, 0.8022], ["P", "4e", 0.3862, 0.2222, 0.4382], ["O", "4e", 0.1385, 0.6931, 0.3858], ["O", "4e", 0.1776, 0.1286, 0.396], ["O", "4e", 0.1883, 0.5859, 0.7274], ["O", "4e", 0.3276, 0.1314, 0.9565], ["O", "4e", 0.4217, 0.6949, 0.1824], ["O", "4e", 0.4998, 0.6549, 0.9121]], "relaxed_in": "r²SCAN", "starting_structure": "a measured one from the Crystallography Open Database"}, "values": {"static_permittivity": 5.13, "electronic_permittivity": 2.33, "ionic_permittivity": 2.8, "refractive_index": 1.53, "principal_refractive_indices": [1.506, 1.534, 1.536], "birefringence": 0.03, "reflectance_below_the_gap": 0.043, "electronic_polarisability_Å3_per_formula_unit": 17.9, "static_permittivity_tensor": [[4.38, 0, 0.4], [0, 5.24, 0], [0.4, 0, 5.77]], "electronic_permittivity_tensor": [[2.27, 0, 0], [0, 2.36, 0], [0, 0, 2.35]], "born_charges_e": [{"site": "Ca", "mean": 2.61, "tensor": [[2.58, -0.22, 0.04], [0.08, 2.87, -0.1], [0, 0.05, 2.37]]}, {"site": "H", "mean": 0.89, "tensor": [[0.33, 0.08, 0.08], [-0.03, 1.63, 0.82], [0.01, 0.56, 0.71]]}, {"site": "P1", "mean": 3.5, "tensor": [[3.4, 0.1, -0.27], [0.17, 3.22, 0.49], [0.04, -0.38, 3.88]]}, {"site": "P2", "mean": 3.46, "tensor": [[3.4, -0.38, 0.12], [0.55, 3.08, -0.03], [-0.08, 0.03, 3.89]]}, {"site": "O1", "mean": -1.46, "tensor": [[-1.47, -0.58, 0.35], [-0.43, -1.56, 0.5], [0.24, 0.4, -1.35]]}, {"site": "O2", "mean": -1.39, "tensor": [[-1.22, -0.41, -0.24], [-0.5, -1.87, -0.62], [-0.21, -0.51, -1.09]]}, {"site": "O3", "mean": -1.6, "tensor": [[-1.11, -0.37, -0.3], [-0.35, -2.16, -0.2], [-0.26, -0.14, -1.54]]}, {"site": "O4", "mean": -1.37, "tensor": [[-1.35, -0.58, 0.08], [-0.37, -1.67, 0.13], [0.12, 0.14, -1.08]]}, {"site": "O5", "mean": -1.69, "tensor": [[-1.73, 0.21, 0.99], [0.41, -1.08, -0.31], [1.24, -0.4, -2.24]]}, {"site": "O6", "mean": -1.64, "tensor": [[-1.54, -0.01, -0.84], [0.03, -1.03, -0.17], [-1.1, -0.12, -2.36]]}], "infrared_active_frequencies_cm-1": [72, 78, 100, 103, 122, 130, 140, 148, 163, 188, 192, 207, 227, 248, 248, 279, 284, 287, 306, 331, 338, 356, 366, 372, 377, 410, 423, 463, 472, 496, 510, 517, 542, 565, 582, 663, 717, 736, 779, 902, 917, 919, 988, 1012, 1027, 1044, 1050, 1110, 1113, 1148, 1150, 1284, 1286, 1290, 1291, 2794, 2866], "permittivity_that_each_adds": [0.01, 0.07, 0.02, 0.09, 0.03, 0.0, 0.09, 0.02, 0.04, 0.06, 0.09, 0.34, 0.03, 0.06, 0.21, 0.01, 0.17, 0.03, 0.0, 0.03, 0.0, 0.0, 0.01, 0.0, 0.06, 0.01, 0.02, 0.05, 0.44, 0.01, 0.08, 0.01, 0.0, 0.01, 0.0, 0.01, 0.04, 0.0, 0.02, 0.19, 0.0, 0.01, 0.04, 0.0, 0.02, 0.0, 0.11, 0.02, 0.01, 0.0, 0.01, 0.0, 0.0, 0.08, 0.02, 0.05, 0.01], "other_optical_frequencies_cm-1": [71, 73, 74, 104, 107, 115, 131, 139, 158, 174, 177, 180, 228, 267, 270, 285, 337, 337, 349, 359, 364, 367, 409, 412, 467, 482, 486, 490, 519, 552, 561, 591, 669, 726, 759, 777, 899, 920, 926, 968, 1010, 1027, 1036, 1051, 1121, 1131, 1136, 1141, 1274, 1283, 1311, 1363, 2781, 2815], "highest_polar_longitudinal_frequency_cm-1": 2891}, "ground_state": {"method": "r²SCAN", "program": "dft", "energy_above_hull_meV_per_atom": 0, "magnetic_order": "none"}, "notes_on_the_results": {"notes": ["Of the 2.80 that the ions add to the mean permittivity, 0.44 comes from the vibration at 472 cm⁻¹ (kinetic energy 59% O and 40% P) and 0.34 from that at 207 cm⁻¹ (72% Ca and 25% O). The polar vibrations' mean frequency, weighted by what each adds and taken over inverse squares, is 248 cm⁻¹. That leaves out those under 100 cm⁻¹, which together add only 0.08.", "The lowest optical vibration's kinetic energy is 65% O and 34% P, and the highest one's 93% H.", "A proton lies in a short hydrogen bond, which harmonic vibrations describe poorly.", "The structure's symmetry forbids piezoelectricity."], "on_the_method": {"known_error": "In our tests against measurements, in r²SCAN, electronic permittivities of main-group and closed-shell compounds were typically 4% too high (65 crystals), and static ones under 20 were 4% off (85, mostly measured at room temperature), but no tested crystal was molecular or hydrogen-bonded."}}, "run_times": {"this_property": ["r²SCAN DFPT Γ-point phonons, permittivity and Born charges with their ground state (38 atoms, 24 k-points, further k-points of its own for the field's response): 1.8 min on 16 vCPUs (Intel Xeon 6975P-C)."]}}